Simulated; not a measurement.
{"material": "amorphous TiO₂", "defect": "Ru in place of Ti", "method": "These results are calculated by density functional theory, in the hybrid HSE06 unless a key names another functional. The film is modelled by 6 periodic cells, with no surface, which were chosen from 8 for a low energy and a wide gap. First the learned potential PET-MAD-S 1.6 quenched them from the melt at about 50 K/ps, with springs to keep hot anions from pairing. r²SCAN then aged each by keeping whichever of over 100 local disturbances lowered it, and r²SCAN+rVV10 relaxed it to zero stress. Plain r²SCAN then relaxed its atoms once more. Each site is a random Ti atom of a cell. The film only relaxes about the defect, and isn't melted or annealed with it, so an impurity that was there during growth may be bonded otherwise. Our plane-wave PAW DFT code relaxed each charge at fixed volume and spin, first in r²SCAN (500 eV) from distorted starts and from the neighbouring charges' structures, and then in HSE06 (450 eV) from the best of those, at Γ. Spin–orbit coupling and zero-point motion are left out. Charged cells have Kumagai and Oba's correction, and vertical levels that of Gake et al., both in our own code, with the film's dielectric constants from perturbation theory in r²SCAN, at Γ in one to three of its cells.", "known_error": "In our tests, mostly on vacancies, H and main-group guests in oxides and nitrides, a site's thermodynamic level in HSE06 moved by 0.05 eV in VASP at the same structures (root mean square), by 0.2 in a cell four times as large, and by 0.2 with 60% more starts, which moved a mean of six sites by 0.1. Most hardly moved, and a few by 1 eV or more. Those starts moved HSE06's vertical levels by 0.4 eV, and formation energies in both HSE06 and r²SCAN by 0.2, apart from two sites in Si₃N₄. Where we compared them, HSE06's gaps of such cells lay from about 1.5 eV under measured ones (SiO₂ and AlN) to about 1 over (Nb₂O₅), so whether a level near an edge is in a real film's gap isn't settled.", "check_against_measurements": "In HSE06, eleven vertical levels in amorphous oxides were 0.9 eV from measured absorption, photoemission and detrapping energies (root mean square), which misses our bar of 0.6, though an absorption also has the attraction that these leave out. The error in a change was 1.2 eV, against 2.1 for predicting none. HSE06's thermodynamic levels in two silicate glasses failed against redox potentials in melts: under 80% of pairs were in order, and changes were worse than predicting none. A melt compensates each charge and these cells don't, and the errors follow the defect's charge, by about 1 eV for each unit.", "definitions": "A level is the Fermi level at which two relaxed charges are equal in energy, whatever barrier lies between them. A vertical level keeps the atoms of its first charge, and has no attraction between electron and hole. Each method's edges are its own highest filled and lowest empty levels of the same cell with nothing added. They can be tail states, and they and the film's own traps can lie on the miscoordinated atoms that a fast quench leaves. U is the level at which a charge gains an electron less that at which it loses one. It is given only at sites where every carrier is on or beside the defect, and the spin on the Ru changes in both steps with no bond between anions made or broken, so its mean needn't be the difference of the mean levels. A carrier counts as spread if under about half of it lies in a sphere of 15 atoms' volume. So small a cell can't hold a shallow, hydrogen-like state. A state with no unpaired electron is spin-restricted. Each method has its own state of each charge, which is the lowest that it found, except that one with a spread carrier has to be 0.7 eV lower to count, and one with a carrier trapped elsewhere 0.5 eV. Charges that weren't tried can be lower, as the film itself can trap further carriers. A bond is any contact within 0.45 Å of the covalent radii's sum that no third atom bridges at over 80°. Formation energies have the Fermi level at the method's own valence edge, and exchange atoms with hcp Ru and ω-Ti. They leave out what the glass itself gained, where undoing the defect shows a gain. If the Ru held all the change, its formal valence would be the charge plus 4. An atom's spin or share is that in its Voronoi cell.", "charges_tried": ["+2", "+1", "0", "−1", "−2"], "site": "1 of 6", "place_angstrom": [5.81, 10.7, 3.7], "bonds_of_the_Ti_that_was_there_in_r2scan": "O at 1.81, O at 1.82, O at 1.91, O at 1.99, O at 2.02, O at 2.39 Å", "the_host_cells_atoms_by_number_of_bonds_in_r2scan": {"O": {"2": 14, "3": 55, "4": 3}, "Ti": {"4": 1, "5": 11, "6": 22, "7": 2}}, "structure_before_relaxing_made_from_the_r2scan_host": {"lattice_angstrom": [[10.664, 0.099, 0.021], [0.099, 10.546, 0.112], [0.021, 0.118, 11.075]], "positions_angstrom": {"O1": [8.8, 3.4, 10.56], "O2": [9.72, 7.33, 10.16], "O3": [4.75, 6.49, 8.78], "O4": [3.1, 1.81, 10.62], "O5": [5.94, 9.86, 2.09], "O6": [5.13, 2.06, 8.07], "O7": [6.82, 10.5, 8.27], "O8": [3.29, 4.92, 2.75], "O9": [7.16, 10.32, 5.16], "O10": [10.29, 5.09, 1.02], "O11": [1.79, 2.48, 8.04], "O12": [2.86, 7.14, 7.31], "O13": [4.77, 0.85, 5.67], "O14": [10.26, 10.37, 5.11], "O15": [7.7, 7.9, 4.35], "O16": [4.46, 7.49, 2.28], "O17": [3.17, 9.18, 0.49], "O18": [6.52, 1.99, 11.0], "O19": [8.03, 10.03, 11.21], "O20": [10.56, 7.24, 7.83], "O21": [1.97, 7.42, 9.89], "O22": [2.68, 9.36, 2.98], "O23": [3.44, 0.05, 8.22], "O24": [3.84, 6.53, 4.94], "O25": [1.55, 10.35, 9.68], "O26": [4.18, 1.03, 3.21], "O27": [5.15, 9.0, 4.48], "O28": [8.65, 10.0, 3.05], "O29": [1.54, 6.83, 1.8], "O30": [9.84, 3.79, 7.91], "O31": [1.67, 1.27, 3.7], "O32": [7.6, 3.96, 4.65], "O33": [9.68, 2.14, 3.57], "O34": [9.09, 7.87, 1.73], "O35": [2.23, 4.7, 11.14], "O36": [9.08, 6.11, 3.54], "O37": [8.79, 5.57, 6.03], "O38": [9.51, 9.46, 8.94], "O39": [1.17, 9.17, 7.6], "O40": [0.3, 9.16, 2.86], "O41": [4.83, 3.27, 4.34], "O42": [8.1, 3.45, 1.87], "O43": [4.47, 4.78, 6.66], "O44": [0.3, 9.07, 0.34], "O45": [8.47, 1.62, 6.17], "O46": [6.2, 7.94, 11.08], "O47": [2.41, 3.32, 5.16], "O48": [3.74, 4.14, 9.2], "O49": [6.92, 1.63, 3.42], "O50": [5.19, 10.28, 10.47], "O51": [0.47, 2.68, 10.43], "O52": [5.61, 3.86, 1.54], "O53": [7.49, 5.64, 0.33], "O54": [6.21, 4.44, 9.73], "O55": [10.56, 7.53, 4.98], "O56": [2.18, 8.62, 5.2], "O57": [6.32, 6.72, 5.97], "O58": [9.71, 1.13, 1.04], "O59": [5.24, 8.75, 7.02], "O60": [1.5, 4.92, 8.7], "O61": [6.12, 5.5, 3.34], "O62": [4.41, 6.05, 11.19], "O63": [0.78, 4.79, 3.56], "O64": [0.85, 3.05, 1.94], "O65": [8.29, 8.88, 6.92], "O66": [8.31, 1.38, 9.09], "O67": [10.45, 3.67, 5.52], "O68": [1.2, 5.61, 6.14], "O69": [10.38, 1.09, 7.86], "O70": [7.39, 6.85, 8.74], "O71": [2.15, 0.57, 5.9], "O72": [7.06, 3.81, 7.34], "Ti73": [9.82, 2.92, 1.1], "Ti74": [3.1, 5.91, 9.79], "Ti75": [6.64, 3.42, 3.13], "Ti76": [5.33, 3.8, 8.12], "Ti77": [3.32, 10.65, 10.24], "Ti78": [4.73, 5.55, 1.94], "Ti79": [8.93, 7.76, 8.34], "Ti80": [7.44, 5.97, 4.61], "Ti81": [0.98, 4.05, 7.27], "Ti82": [3.41, 1.68, 4.71], "Ti83": [3.72, 8.1, 3.95], "Ti84": [9.38, 8.11, 3.58], "Ti85": [1.64, 8.59, 1.57], "Ti86": [0.62, 2.85, 3.87], "Ti87": [0.65, 8.61, 9.5], "Ti88": [4.6, 6.89, 6.95], "Ti89": [1.29, 10.05, 4.34], "Ti90": [9.83, 2.5, 9.2], "Ti91": [6.24, 6.41, 10.04], "Ti92": [1.54, 0.41, 7.6], "Ti93": [1.39, 4.95, 1.73], "Ti94": [1.28, 7.54, 6.52], "Ti95": [9.12, 6.42, 0.58], "Ti96": [3.77, 4.58, 4.9], "Ti97": [5.05, 0.29, 7.38], "Ti98": [10.35, 5.62, 4.93], "Ti99": [9.4, 9.91, 1.3], "Ti100": [5.06, 8.83, 0.93], "Ti101": [8.68, 0.77, 4.37], "Ti102": [2.23, 3.2, 9.84], "Ti103": [8.46, 3.6, 6.33], "Ti104": [6.75, 8.65, 5.86], "Ti105": [7.0, 3.58, 0.18], "Ti106": [6.84, 0.49, 10.09], "Ti107": [8.76, 10.77, 7.73], "Ru108": [5.81, 10.7, 3.7]}}, "gap_in_hse06_ev": 4.27, "gap_in_r2scan_ev": 3.01, "levels": [{"charges": "+2/+1", "above_valence_edge_in_hse06_ev": 1.43, "below_conduction_edge_in_hse06_ev": 2.84, "above_valence_edge_in_r2scan_ev": 0.9}, {"charges": "+1/0", "above_valence_edge_in_hse06_ev": 2.35, "below_conduction_edge_in_hse06_ev": 1.92, "above_valence_edge_in_r2scan_ev": 1.83}, {"charges": "0/−1", "above_valence_edge_in_hse06_ev": 3.06, "below_conduction_edge_in_hse06_ev": 1.21, "above_valence_edge_in_r2scan_ev": 2.1}, {"charges": "−1/−2", "above_valence_edge_in_hse06_ev": 3.18, "below_conduction_edge_in_hse06_ev": 1.09, "above_valence_edge_in_r2scan_ev": 2.36}], "vertical_levels": [{"from_charge": "+2", "to_charge": "+1", "above_valence_edge_in_hse06_ev": 2.55, "below_conduction_edge_in_hse06_ev": 1.72}, {"from_charge": "+1", "to_charge": "+2", "above_valence_edge_in_hse06_ev": 0.44, "below_conduction_edge_in_hse06_ev": 3.83}, {"from_charge": "+1", "to_charge": "0", "above_valence_edge_in_hse06_ev": 3.14, "below_conduction_edge_in_hse06_ev": 1.13}, {"from_charge": "0", "to_charge": "+1", "above_valence_edge_in_hse06_ev": 1.57, "below_conduction_edge_in_hse06_ev": 2.7}, {"from_charge": "0", "to_charge": "−1", "above_valence_edge_in_hse06_ev": 3.86, "below_conduction_edge_in_hse06_ev": 0.41}, {"from_charge": "−1", "to_charge": "0", "above_valence_edge_in_hse06_ev": 1.85, "below_conduction_edge_in_hse06_ev": 2.42}, {"from_charge": "−1", "to_charge": "−2", "above_valence_edge_in_hse06_ev": 3.89, "below_conduction_edge_in_hse06_ev": 0.38}, {"from_charge": "−2", "to_charge": "−1", "above_valence_edge_in_hse06_ev": 2.52, "below_conduction_edge_in_hse06_ev": 1.75}], "u_by_charge_in_hse06_ev": {"+1": 0.92, "0": 0.71, "−1": 0.12}, "states_in_hse06": [{"charge": "+2", "unpaired_electrons": 2, "carriers": "on or beside the defect", "lowest_of_the_charges_tried_at_fermi_levels": "below 1.43 eV", "formation_energy_in_r2scan_ev": 4.86, "correction_included_in_hse06_ev": 0.3, "bonds_of_the_added_Ru": "O at 1.75, O at 1.77, O at 1.84, O at 1.90, O at 1.97, O at 2.15 Å", "atoms_with_most_spin": [{"atom": "Ru108", "spin": 1.2}, {"atom": "O26", "spin": 0.29, "from_the_added_atom_angstrom": 1.8, "bonds": "Ru at 1.77, Ti at 1.96 Å"}, {"atom": "O5", "spin": 0.19, "from_the_added_atom_angstrom": 1.8, "bonds": "Ru at 1.75, Ti at 1.95 Å"}, {"atom": "O49", "spin": 0.15, "from_the_added_atom_angstrom": 1.9, "bonds": "Ti at 1.86, Ru at 1.90, Ti at 2.31 Å"}], "unpaired_electrons_tried_in_either_method": [0, 2], "starts": {"HSE06": 1, "r²SCAN": 9}, "largest_force_ev_per_angstrom": 0.031, "relaxed_positions_of_atoms_that_moved_over_0.15_angstrom": {"O5": [6.06, 9.89, 2.26], "O6": [4.96, 2.15, 7.88], "O7": [6.73, 10.62, 8.31], "O13": [4.93, 0.83, 5.56], "O50": [5.22, 10.37, 10.67], "O71": [2.39, 0.79, 6.13], "Ti82": [3.34, 1.71, 4.86], "Ti89": [1.28, 9.98, 4.15]}}, {"charge": "+1", "unpaired_electrons": 3, "carriers": "on or beside the defect", "lowest_of_the_charges_tried_at_fermi_levels": "above 1.43 eV and below 2.35 eV", "formation_energy_in_r2scan_ev": 5.76, "correction_included_in_hse06_ev": 0.1, "bonds_of_the_added_Ru": "O at 1.84, O at 1.85, O at 1.90, O at 1.95, O at 1.96, O at 2.05 Å", "atoms_with_most_spin": [{"atom": "Ru108", "spin": 1.93}, {"atom": "O26", "spin": 0.33, "from_the_added_atom_angstrom": 1.8, "bonds": "Ru at 1.84, Ti at 1.86 Å"}, {"atom": "O5", "spin": 0.23, "from_the_added_atom_angstrom": 1.9, "bonds": "Ti at 1.82, Ru at 1.85 Å"}, {"atom": "O49", "spin": 0.15, "from_the_added_atom_angstrom": 1.9, "bonds": "Ti at 1.85, Ru at 1.90, Ti at 2.31 Å"}], "other_minima": [{"uncorrected_energy_over_this_in_hse06_ev": 0.38, "unpaired_electrons": 1}], "unpaired_electrons_tried_in_either_method": [1, 3], "starts": {"HSE06": 2, "r²SCAN": 10}, "largest_force_ev_per_angstrom": 0.014, "relaxed_positions_of_atoms_that_moved_over_0.15_angstrom": {"O5": [5.98, 9.89, 2.24], "O6": [5.0, 2.14, 7.89], "O13": [4.91, 0.86, 5.55], "O71": [2.35, 0.72, 6.05], "Ti89": [1.26, 9.97, 4.2], "Ru108": [5.75, 10.73, 3.88]}}, {"charge": "0", "unpaired_electrons": 2, "carriers": "on or beside the defect", "lowest_of_the_charges_tried_at_fermi_levels": "above 2.35 eV and below 3.06 eV", "formation_energy_in_r2scan_ev": 7.59, "bonds_of_the_added_Ru": "O at 1.86, O at 1.94, O at 1.95, O at 1.97, O at 1.99, O at 2.11 Å", "atoms_with_most_spin": [{"atom": "Ru108", "spin": 1.42}, {"atom": "O26", "spin": 0.25, "from_the_added_atom_angstrom": 1.9, "bonds": "Ti at 1.81, Ru at 1.86 Å"}], "other_minima": [{"uncorrected_energy_over_this_in_hse06_ev": 0.42, "unpaired_electrons": 0}, {"uncorrected_energy_over_this_in_hse06_ev": 0.87, "unpaired_electrons": 4}], "unpaired_electrons_tried_in_either_method": [0, 2, 4], "starts": {"HSE06": 3, "r²SCAN": 18}, "largest_force_ev_per_angstrom": 0.037, "relaxed_positions_of_atoms_that_moved_over_0.15_angstrom": {"Ru108": [5.72, 10.71, 3.93]}}, {"charge": "−1", "unpaired_electrons": 1, "carriers": "on or beside the defect", "lowest_of_the_charges_tried_at_fermi_levels": "above 3.06 eV and below 3.18 eV", "formation_energy_in_r2scan_ev": 9.7, "correction_included_in_hse06_ev": -0.03, "bonds_of_the_added_Ru": "O at 1.92, O at 1.93, O at 1.96, O at 2.02, O at 2.07, O at 2.28 Å", "atoms_with_most_spin": [{"atom": "Ru108", "spin": 0.77}], "other_minima": [{"uncorrected_energy_over_this_in_hse06_ev": 0.67, "unpaired_electrons": 3}], "unpaired_electrons_tried_in_either_method": [1, 3, 5], "starts": {"HSE06": 2, "r²SCAN": 18}, "largest_force_ev_per_angstrom": 0.036, "relaxed_positions_of_atoms_that_moved_over_0.15_angstrom": {"O6": [5.52, 1.85, 8.68], "O7": [6.87, 10.35, 8.4], "O8": [3.19, 4.91, 2.51], "O9": [6.39, 10.49, 5.89], "O12": [2.78, 6.87, 7.47], "O13": [4.49, 1.77, 6.42], "O14": [10.4, 10.45, 5.08], "O15": [7.76, 7.9, 4.54], "O18": [6.6, 2.01, 11.12], "O26": [4.43, 0.59, 3.96], "O27": [5.32, 8.73, 4.41], "O28": [8.47, 9.98, 3.27], "O30": [9.9, 3.7, 7.79], "O31": [1.82, 1.37, 3.72], "O33": [9.83, 2.19, 3.53], "O35": [2.14, 4.78, 10.95], "O41": [4.77, 3.24, 4.17], "O43": [4.58, 4.67, 6.65], "O47": [2.39, 3.45, 5.3], "O49": [7.05, 1.61, 3.53], "O59": [5.09, 8.61, 7.05], "O60": [1.52, 4.85, 8.52], "O62": [4.57, 5.94, 11.21], "Ti74": [2.87, 5.96, 9.25], "Ti76": [5.39, 3.59, 8.27], "Ti81": [1.04, 3.87, 7.0], "Ti82": [3.52, 1.68, 4.87], "Ti86": [0.79, 2.93, 3.78], "Ti89": [1.43, 10.1, 4.41], "Ti93": [1.46, 5.0, 1.59], "Ti96": [3.87, 4.57, 5.01], "Ti97": [5.17, 0.42, 7.39], "Ti101": [8.87, 0.93, 4.34], "Ru108": [6.3, 10.4, 3.82]}}, {"charge": "−2", "unpaired_electrons": 0, "carriers": "on or beside the defect", "lowest_of_the_charges_tried_at_fermi_levels": "above 3.18 eV", "formation_energy_in_r2scan_ev": 12.06, "correction_included_in_hse06_ev": 0.02, "bonds_of_the_added_Ru": "O at 1.92, O at 1.97, O at 2.02, O at 2.02, O at 2.10, O at 2.31 Å", "other_minima": [{"uncorrected_energy_over_this_in_hse06_ev": 0.34, "unpaired_electrons": 2, "carriers": "some trapped elsewhere in the film"}], "unpaired_electrons_tried_in_either_method": [0, 2, 4], "starts": {"HSE06": 2, "r²SCAN": 16}, "largest_force_ev_per_angstrom": 0.029, "relaxed_positions_of_atoms_that_moved_over_0.15_angstrom": {"O6": [5.55, 1.84, 8.71], "O7": [6.88, 10.31, 8.46], "O8": [3.19, 4.89, 2.5], "O9": [6.38, 10.57, 5.99], "O12": [2.78, 6.86, 7.46], "O13": [4.46, 1.8, 6.49], "O14": [10.4, 10.44, 5.07], "O15": [7.78, 7.9, 4.53], "O18": [6.61, 2.02, 11.15], "O26": [4.46, 0.55, 4.07], "O27": [5.3, 8.69, 4.4], "O28": [8.49, 9.96, 3.25], "O30": [9.9, 3.7, 7.78], "O31": [1.84, 1.38, 3.74], "O33": [9.83, 2.17, 3.53], "O35": [2.15, 4.78, 10.95], "O41": [4.78, 3.24, 4.2], "O43": [4.62, 4.67, 6.67], "O47": [2.4, 3.46, 5.36], "O49": [7.08, 1.62, 3.51], "O59": [5.07, 8.65, 7.05], "O60": [1.52, 4.84, 8.51], "O62": [4.6, 5.92, 11.22], "O72": [7.08, 3.66, 7.3], "Ti74": [2.87, 5.97, 9.21], "Ti76": [5.4, 3.58, 8.28], "Ti81": [1.06, 3.86, 6.98], "Ti82": [3.53, 1.68, 4.92], "Ti86": [0.77, 2.9, 3.76], "Ti89": [1.43, 10.1, 4.42], "Ti93": [1.47, 4.99, 1.59], "Ti96": [3.89, 4.57, 5.05], "Ti97": [5.18, 0.41, 7.42], "Ti101": [8.84, 0.9, 4.33], "Ru108": [6.32, 10.37, 3.9]}}]}